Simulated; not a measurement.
{"formula": "La3AgGa", "space_group": "Cmcm", "property": "Bader charges", "method": {"name": "r²SCAN, with Bader's analysis of the density", "program": "our DFT code", "known_error": "In our tests on over 100 crystals, our DFT code's and VASP's mean charges of an element differed by 0.01 e in the median, and by about 0.3 e at most, in perchlorates, where our DFT code's match a calculation with all the electrons."}, "notes": ["Sites are numbered by element in the order of the structure's list, and are given only where an element's atoms differ by 0.05 e or more.", "A Bader charge is not an oxidation state: in a salt it's usually smaller, and in an alloy it also counts how the atoms share the space.", "Our own script averages the atoms' charges, and gives any maximum of the density on a bond between two like atoms of a non-metal or metalloid to those atoms.", "Electrons between the atoms, as in an electride, count as an atom's unless the density has a maximum there.", "The remaining notes are on the crystal's structure and ground state.", "r²SCAN can give a metal moments that are too large, or that the real one lacks, and can choose the wrong order."], "caution": "The crystal's structure or ground state is in some doubt; see the notes after the results.", "values": {"mean_charges_e": {"La": 0.91, "Ag": -1.24, "Ga": -1.49}, "charges_of_unlike_sites_e": {"La1": 0.71, "La2": 1.24, "La3": 0.78}, "mean_basin_volumes_Å3": {"La": 28.8, "Ag": 30.2, "Ga": 32.0}}, "structure": {"cell": {"a": 5.444, "b": 20.122, "c": 5.424}, "sites": [["La", "4c", 0, 0.0651, 0.25], ["La", "4c", 0, 0.2494, 0.25], ["La", "4c", 0, 0.4321, 0.25], ["Ag", "4c", 0, 0.6529, 0.25], ["Ga", "4c", 0, 0.845, 0.25]], "relaxed_in": "r²SCAN", "starting_structure": "a calculated one from the Alexandria database"}, "ground_state": {"method": "r²SCAN", "program": "our DFT code", "energy_above_hull_meV_per_atom": 45, "magnetic_order": "ferromagnetic", "kind_of_order_is_decided_in_this_method": false}, "notes_on_the_results": {"notes": ["The remaining notes are on the crystal's structure and ground state.", "The magnetic order is undecided, since the lowest states are too close to rank with confidence."]}, "run_times": {"this_property": ["Our DFT code, r²SCAN single point with Bader charges (10 atoms, 384 k-points, spin-polarised): 71 s on 16 vCPUs (AMD EPYC)."]}}